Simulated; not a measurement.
{"formula": "YCo3Ga2", "space_group": "P-62m", "property": "orbital make-up of the electronic states", "method": {"name": "r²SCAN, with Löwdin's projections of the states", "program": "our DFT code", "known_error": "In our tests on 61 crystals, our DFT code and VASP agreed within 0.05 eV on a centre and 1 point on a share nine times in ten, but another choice of orbitals often changes a share by 10 to 60% of itself, and typically moves a centre by 0.1 eV, or by 0.3 for an early metal's d and 0.7 for a metal's p."}, "notes": ["Our DFT code projects the states on free atoms' orbitals, made orthogonal by Löwdin's method, and our own script averages over energy, so counts and shares are approximate.", "A shell's centre is the mean energy of the middle 80% of its filled states, over all its element's atoms, and its marks are the means around their 10% and 90% points. Its count includes its share of the bonds, so a formally empty shell has one too.", "Energies are from the Fermi level, and states are counted down to −12 eV, or −17 for Y 4d, Ga 4s and Ga 4p. A shell may have gaps between its marks, so its centre is a mean and needn't be a level. Weight in a distant band can pull a mark far out, and the centre too.", "Densities of states are of both spins, and are converged to about 5%, except beside narrow peaks and in dips. Those at the Fermi level are averaged over about 0.1 eV, so beside a steep edge they take in its tail.", "The rest of the states lies in shells that aren't named, such as most elements' outer s, or in no orbital, as between the atoms. Most metals' empty p shells aren't projected on, so their neighbours' counts and shares take in part of that weight.", "The d shell of Y is wide enough to take in part of the neighbours' states, so its weight in the filled states and at the Fermi level can be too high.", "The remaining notes are on the crystal's structure and ground state.", "r²SCAN puts the magnetic metals Cr, Fe and Co too low in energy beside many of their compounds, so one that has been made can seem unstable, most of all where that element is among its competing phases.", "r²SCAN can give a metal moments that are too large, or that the real one lacks, and can choose the wrong order."], "caution": "The crystal's structure or ground state is in some doubt; see the notes after the results.", "values": {"filled_shells": {"Y 4d": {"electrons_per_atom": 2.1, "centre_eV": -2.72, "lower_mark_eV": -6.8, "upper_mark_eV": -0.5}, "Co 3d": {"electrons_per_atom": 7.8, "centre_eV": -2.38, "lower_mark_eV": -4.1, "upper_mark_eV": -0.8}, "Ga 4s": {"electrons_per_atom": 1.2, "centre_eV": -7.14, "lower_mark_eV": -9.4, "upper_mark_eV": -3.0}, "Ga 4p": {"electrons_per_atom": 2.5, "centre_eV": -3.25, "lower_mark_eV": -6.7, "upper_mark_eV": -0.7}}, "states_at_the_fermi_level_per_eV_per_atom": 0.57, "mean_states_per_eV_per_atom_in_ranges_from_the_fermi_level": {"−1.5 to 0 eV": 0.82, "−0.3 to 0 eV": 0.6, "0 to 0.3 eV": 0.63, "0 to 1.5 eV": 0.73}, "shares_at_the_fermi_level_percent": {"Co 3d": 63, "Ga 4p": 18, "Y 4d": 11, "Ga 4s": 2, "the rest": 6}, "states_at_the_fermi_level_per_eV_per_atom_of_its_element": {"Y 4d": 0.37, "Co 3d": 0.72, "Ga 4s": 0.031, "Ga 4p": 0.3}}, "structure": {"cell": {"a": 8.868, "c": 3.971}, "sites": [["Y", "1a", 0, 0, 0], ["Y", "2d", "1/3", "2/3", 0.5], ["Co", "3g", 0.293, 0, 0.5], ["Co", "6j", 0.178, 0.3617, 0], ["Ga", "3f", 0.498, 0, 0], ["Ga", "3g", 0.7247, 0, 0.5]], "relaxed_in": "r²SCAN", "starting_structure": "a guess, made by putting other elements into another crystal's structure, and relaxing or resizing it with learned potentials"}, "ground_state": {"method": "r²SCAN", "program": "our DFT code", "energy_above_hull_meV_per_atom": 55, "magnetic_order": "antiferromagnetic"}, "notes_on_the_results": {"notes": ["Within 1.5 eV of the Fermi level the density of states, per eV and atom and averaged over about 0.1 eV, is highest (1.23) at the lower end of that range. Within 1.5 eV of the Fermi level it is lowest (0.49) at the upper end of that range.", "The remaining notes are on the crystal's structure and ground state.", "In its magnetic order, a distortion strains the crystal by up to 0.4% and shifts atoms by up to 0.02 Å, which is averaged out in the structure that is given."]}, "run_times": {"this_property": ["Our DFT code, r²SCAN single point with density of states, 2 runs (36 atoms, 680-point k-mesh for the density of states, spin-polarised): 43 min (108 k-points) and 1.8 h (336 k-points) on 32 vCPUs (Intel Xeon)."]}}